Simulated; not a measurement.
{"formula": "BaAu2Si", "space_group": "I-42d", "property": "Bader charges", "method": {"name": "r²SCAN, with Bader's analysis of the density", "program": "our DFT code", "known_error": "In our tests on over 100 crystals, our DFT code's and VASP's mean charges of an element differed by 0.01 e in the median, and by about 0.3 e at most, in perchlorates, where our DFT code's match a calculation with all the electrons."}, "notes": ["A Bader charge is not an oxidation state: in a salt it's usually smaller, and in an alloy it also counts how the atoms share the space.", "Our own script averages the atoms' charges, and gives any maximum of the density on a bond between two like atoms of a non-metal or metalloid to those atoms.", "Electrons between the atoms, as in an electride, count as an atom's unless the density has a maximum there.", "The values leave out spin–orbit coupling."], "caution": "The crystal's structure or ground state is in some doubt; see the notes after the results.", "values": {"mean_charges_e": {"Ba": 1.44, "Au": -0.98, "Si": 0.51}, "mean_basin_volumes_Å3": {"Ba": 30.8, "Au": 32.5, "Si": 20.8}}, "structure": {"cell": {"a": 5.419, "c": 15.891}, "sites": [["Ba", "4a", 0, 0, 0], ["Au", "8d", 0.4386, 0.25, 0.125], ["Si", "4b", 0, 0, 0.5]], "relaxed_in": "r²SCAN", "starting_structure": "a calculated one from the Alexandria database"}, "ground_state": {"method": "r²SCAN", "program": "our DFT code", "energy_above_hull_meV_per_atom": 86, "magnetic_order": "none"}, "notes_on_the_results": {"notes": ["The remaining notes are on the crystal's structure and ground state.", "The ground state's bands, in r²SCAN, touch or overlap only slightly, and that functional can close a real gap."]}, "run_times": {"this_property": ["Our DFT code, r²SCAN single point with Bader charges (8 atoms, 392 k-points): 40 s on 4 vCPUs (Intel Xeon)."]}}